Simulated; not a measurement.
{"formula": "NaGeAs3", "space_group": "P2_1/m", "property": "relaxed structure and formation energy", "method": {"name": "r²SCAN+rVV10", "program": "dft"}, "notes": ["A learned potential took the relaxation's first steps, and DFT finished it. No distortion of lower symmetry was looked for, except any that an order of spins or orbitals brings, so the crystal may be unstable against one.", "The hull is built from a list of measured and predicted phases of these elements, in the same method. Most of those were relaxed by a learned potential and then loosely by DFT, which in a few left the potential's cell as it was.", "A label such as As1 counts that element's sites, in the structure's order.", "The formation energy is relative to bcc Na, diamond Ge and grey As.", "Our list of phases has no other structure of this formula, so none was compared."], "caution": "Some of these results are doubtful; see the notes after them.", "values": {"formation_energy_eV_per_atom": -0.218, "energy_above_hull_meV_per_atom": 29, "cohesive_energy_eV_per_atom": 3.09, "band_gap_eV": 0.49, "gap_is_direct": false, "least_direct_gap_eV": 0.59, "density_g_per_cm3": 4.41, "volume_Å3_per_atom": 24.13, "magnetic_order": "none", "dimensions_of_bonding": 3, "is_polar": false, "nearest_neighbours_Å": {"As–As": 2.44, "Ge–As": 2.5, "Na–As": 2.94}, "neighbours": {"Na": "5 As (1 at 2.94, 2 at 3.05 and 2 at 3.10 Å) and 1 Ge at 2.97 Å [1 more As at 3.59 Å]", "Ge": "3 As at 2.50 Å and 1 Na at 2.97 Å [GeAs₃, with angles of 94 and 100°]", "As1": "2 As at 2.44 Å, 1 Ge at 2.50 Å and 1 Na at 2.94 Å", "As2": "2 As at 2.44 and 2.46 Å, 1 Ge at 2.50 Å and 2 Na at 3.05 and 3.10 Å"}, "shortest_distances_of_other_pairs_Å": {"Na–Na": 3.7}, "lowest_mixture_of_other_formulas": [{"formula": "Na3As7", "space_group": "P2_1/c", "share_of_atoms": 0.5, "formation_energy_eV_per_atom": -0.335, "structure_is_from": "the Materials Project"}, {"formula": "NaGe3As3", "space_group": "Pmc2_1", "share_of_atoms": 0.35, "formation_energy_eV_per_atom": -0.204, "structure_is_by_analogy": true}, {"formula": "GeAs2", "space_group": "Pbam", "share_of_atoms": 0.15, "formation_energy_eV_per_atom": -0.059, "structure_is_from": "the Materials Project"}], "energy_above_that_mixture_meV_per_atom": 29}, "structure": {"cell": {"a": 5.061, "b": 7.374, "c": 6.669, "beta": 104.13}, "sites": [["Na", "2e", 0.0211, 0.25, 0.0154], ["Ge", "2e", 0.4945, 0.25, 0.6969], ["As", "2e", 0.5395, 0.25, 0.3323], ["As", "4f", 0.1507, 0.002, 0.6757]], "relaxed_in": "r²SCAN+rVV10", "before_relaxation": {"source": "a calculated one from the Alexandria database", "space_group": "P2_1/m", "cell": {"a": 5.11, "b": 7.506, "c": 6.852, "beta": 104.08}, "sites": [["Na", "2e", 0.0197, 0.25, 0.017], ["Ge", "2e", 0.4968, 0.25, 0.694], ["As", "2e", 0.5392, 0.25, 0.3336], ["As", "4f", 0.1502, 0.0025, 0.6738]]}}, "notes_on_the_results": {"notes": ["With a gap as narrow as this crystal's, r²SCAN+rVV10 can put the wrong valley lowest, as it does in Ge.", "Through its 5 As, Na shares edges with 2 Na and 1 Ge, and corners with 3 Ge. Through its 3 As, Ge shares an edge with 1 Na, and corners with 3 Na.", "No moments survive from a start with parallel spins.", "The band gap is indirect, from Γ to the zone-boundary point k = (0, 0, 0.5). The least direct gap lies at the zone-boundary point k = (0, 0, 0.5). Here k is in the reciprocal axes of the conventional cell.", "In r²SCAN+rVV10, a gap as narrow as this crystal's is often half the real one, or less."], "on_the_method": {"known_error": "On compounds with a large volume per atom in our tests, it missed measured formation enthalpies by 0.06 eV per atom and volumes by 1.7% on average. Its competing phases and elements may have used any of our builds. Put on one zero, their energies agreed within 0.13 meV per atom in nine of ten, but about one magnetic run in fifty ended in another state."}}, "run_times": {"relaxation_and_ground_state": ["The learned potential PET-MAD, first guess at the structure, which DFT may not use (10 atoms): 15 s on 4 vCPUs (AMD EPYC).", "r²SCAN+rVV10 single point (10 atoms, 45 k-points, spin-polarised): 20 s on 4 vCPUs (Intel Xeon).", "r²SCAN+rVV10 single point (10 atoms, 168 k-points): 8 s on 16 vCPUs (Intel Xeon).", "r²SCAN+rVV10 relaxation (10 atoms, 72 k-points, 7 steps): 14 s on 16 vCPUs (Intel Xeon).", "r²SCAN+rVV10 single point with band energies, 3 runs (10 atoms, 108 k-points): from 8 s (bands at 27 k-points) to 17 s (bands at 172 k-points) on 16 vCPUs (Intel Xeon), summing to 41 s.", "Together these used 19 vCPU-minutes."]}}